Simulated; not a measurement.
{"formula": "Sr2Au2Zn", "space_group": "C2/m", "property": "orbital make-up of the electronic states", "method": {"name": "r²SCAN, with Löwdin's projections of the states", "program": "our DFT code", "known_error": "In our tests on 61 crystals, our DFT code and VASP agreed within 0.05 eV on a centre and 1 point on a share nine times in ten, but another choice of orbitals often changes a share by 10 to 60% of itself, and typically moves a centre by 0.1 eV, or by 0.3 for an early metal's d and 0.7 for a metal's p."}, "notes": ["Our DFT code projects the states on free atoms' orbitals, made orthogonal by Löwdin's method, and our own script averages over energy, so counts and shares are approximate.", "A shell's centre is the mean energy of the middle 80% of its filled states, over all its element's atoms, and its marks are the means around their 10% and 90% points. Its count includes its share of the bonds, so a formally empty shell has one too.", "In our tests against measurement (in arXiv:1505.05245 and arXiv:2007.11150), r²SCAN put the d states of Zn and Cd 1.6 to 3.2 eV too high.", "Energies are from the Fermi level, and states are counted down to −12 eV, or −17 for Zn 3d. A shell may have gaps between its marks, so its centre is a mean and needn't be a level. Weight in a distant band can pull a mark far out, and the centre too.", "Densities of states are of both spins, and are converged to about 5%, except beside narrow peaks and in dips. Those at the Fermi level are averaged over about 0.1 eV, so beside a steep edge they take in its tail.", "The empty d shell of Sr is projected on for the shares, and not for the counts.", "The d shell of Sr is wide enough to take in part of the neighbours' states, so its weight at the Fermi level can be too high.", "These states are calculated without spin–orbit coupling, which would split Au 5d."], "caution": "Some of these results are doubtful; see the notes after them.", "values": {"filled_shells": {"Au 5d": {"electrons_per_atom": 9.8, "centre_eV": -4.75, "lower_mark_eV": -5.5, "upper_mark_eV": -4.1}, "Zn 3d": {"electrons_per_atom": 10.0, "centre_eV": -7.59, "lower_mark_eV": -7.7, "upper_mark_eV": -7.2}}, "states_at_the_fermi_level_per_eV_per_atom": 0.46, "mean_states_per_eV_per_atom_in_ranges_from_the_fermi_level": {"−1.5 to 0 eV": 0.35, "−0.3 to 0 eV": 0.45, "0 to 0.3 eV": 0.61, "0 to 1.5 eV": 0.65}, "shares_at_the_fermi_level_percent": {"Sr 4d": 48, "Au 5d": 4, "the rest": 48}, "states_at_the_fermi_level_per_eV_per_atom_of_its_element": {"Sr 4d": 0.55, "Au 5d": 0.041, "Zn 3d": 0.004}}, "structure": {"cell": {"a": 11.423, "b": 4.556, "c": 11.477, "beta": 118.47}, "sites": [["Sr", "4i", 0.0123, 0, 0.34], ["Sr", "4i", 0.1907, 0, 0.1117], ["Au", "4i", 0.3475, 0, 0.433], ["Au", "4i", 0.4881, 0, 0.1224], ["Zn", "4i", 0.2788, 0, 0.6459]], "relaxed_in": "r²SCAN", "starting_structure": "a calculated one from the Alexandria database"}, "ground_state": {"method": "r²SCAN", "program": "our DFT code", "energy_above_hull_meV_per_atom": 15, "magnetic_order": "none"}, "notes_on_the_results": {"notes": ["Within 1.5 eV of the Fermi level the density of states, per eV and atom and averaged over about 0.1 eV, is highest (0.81) at +0.50 eV. Within 1.5 eV of the Fermi level it is lowest (0.26) at the lower end of that range.", "The rest of the states lies in shells that aren't named, such as most elements' outer s, or in no orbital, as between the atoms. At the Fermi level it is so large that the named shells are a poor description. Most metals' empty p shells aren't projected on, so their neighbours' counts and shares take in part of that weight."]}, "run_times": {"this_property": ["Our DFT code, r²SCAN single point with density of states, 2 runs (10 atoms, 9×9×9 k-mesh, 16×16×16 k-mesh for the density of states): 2.0 to 2.3 min each on 16 vCPUs (AMD EPYC).", "Of these, the runs added for the analysis of the shells (methods run: r²SCAN) used 37 vCPU-minutes.", "Of these, the runs added for the analysis of the Fermi level (methods run: r²SCAN) used 33 vCPU-minutes.", "A calculation may also rest on runs that weren't added for it."]}}